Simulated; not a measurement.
{"formula": "LiAgPdF5", "space_group": "C2/c", "property": "refractive index and optical absorption", "method": {"name": "r²SCAN by independent particles, moved to HSE06's gap, without excitons, local fields, phonons or spin–orbit coupling", "program": "dft", "known_error": "We have no test on magnets, and in our tests on 54 other crystals with direct gaps over 1.2 eV, it missed the refractive index measured below the gap by 3% on average."}, "notes": ["The onsets share the error of HSE06's gap. In our one test on a magnet of a 4d or 5d metal HSE06's gap was about 2 eV wider than the measured one, and in 44 magnetic insulators of 3d metals it missed by 0.7 eV on average.", "Coordinates of k are in the reciprocal axes of the conventional cell.", "The remaining notes are on the crystal's structure and ground state.", "r²SCAN can choose the wrong magnetic order, or give one to a crystal that really has none."], "caution": "Some of these results are doubtful; see the notes after them.", "structure": {"cell": {"a": 6.941, "b": 8.996, "c": 7.975, "beta": 114.81}, "sites": [["Li", "4e", 0, 0.0573, 0.25], ["Ag", "4e", 0, 0.4175, 0.25], ["Pd", "4c", 0.25, 0.25, 0], ["F", "4e", 0, 0.674, 0.25], ["F", "8f", 0.0386, 0.1959, 0.0922], ["F", "8f", 0.2431, 0.0513, 0.8933]], "relaxed_in": "r²SCAN", "starting_structure": "a calculated one from the Alexandria database"}, "values": {"refractive_index_at_long_wavelengths": 1.84, "electronic_permittivity": 3.37, "refractive_index_at_589_nm": 2.01, "refractive_index_at_589_nm_by_polarisation": {"along b": 1.75, "at 25° from a": 1.85, "at 49° from c": 2.38}, "birefringence_at_long_wavelengths": 0.362, "birefringence_at_589_nm": 0.637, "abbe_number": null, "onset_of_direct_absorption_at_1_per_μm_eV": 2.7, "onset_above_band_gap_eV": 0.05, "onset_of_direct_absorption_at_10_per_μm_eV": 3.0, "direct_absorption_at_589_nm_per_μm": 0, "efficiency_of_an_ideal_solar_cell_0.5_μm_thick_by_direct_absorption_percent": 8.7}, "ground_state": {"method": "r²SCAN", "program": "dft", "energy_above_hull_meV_per_atom": 28, "magnetic_order": "antiferromagnetic"}, "notes_on_the_results": {"notes": ["Every transition is moved up by 1.66 eV, which makes the least direct gap 2.66 eV, as in HSE06. That is also its band gap, to within 0.02 eV.", "The transition across r²SCAN's least direct gap, at the zone-boundary point k = (0, 1, 0.5), is forbidden or nearly so: its Kane energy 2|p|²/m is under 0.01 eV. No transition at that point up to 3.0 eV higher has a mean Kane energy of 1 eV.", "The polarisations' onsets lie close together: their spread, from where one reaches 1 per μm to where all do, is 0.07 eV.", "Up to 10 eV, the mean ε₂, smoothed by 0.1 eV, has peaks of 7.5 at 3.1 eV, 3.3 at 7.4 eV and 3.8 at 7.9 eV.", "The mean index rises by 0.2608 from 656 to 486 nm, for an Abbe number of 3.9, which doesn't count, since the crystal absorbs at or near those wavelengths.", "Sunlight (AM1.5G) offers 4.6 mA/cm² above the band gap of 2.64 eV, of which a film 500 nm thick on a mirror, with no reflection at its front, absorbs 4.0. With only the radiative loss of a perfect absorber with that gap, a film's efficiency would be 8.7%. That is as uncertain as the absorption near the edge.", "The shift exceeds the gap that it corrects, so the strength of the absorption near the edge is uncertain. Where that absorption is strong, the index is uncertain too, even at long wavelengths. In a magnet one shift for all transitions is crude, and those within an ion's own shell, which colour many such crystals, are missing.", "The remaining notes are on the crystal's structure and ground state.", "Without a U, the gap in r²SCAN of a compound with moments on an open d shell can be several times too narrow."]}, "run_times": {"this_property": ["HSE06 single point with band energies (16 atoms, 30 k-points, bands at 4 k-points, spin-polarised): 28 s on 16 vCPUs (AMD EPYC).", "r²SCAN single point with independent-particle optics (16 atoms, 180 k-points, 134 bands, k·p interpolation between the k-points, spin-polarised): 56 s on 16 vCPUs (AMD EPYC).", "r²SCAN single point with independent-particle optics (16 atoms, 180 k-points, 1 k-point for the optics, 31 empty bands, spin-polarised): 69 s on 16 vCPUs (Intel Xeon).", "Together these used 41 vCPU-minutes."]}}